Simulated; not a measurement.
{"formula": "BiZnInS4", "space_group": "Imma", "property": "electric field gradients and quadrupole couplings", "method": {"name": "r²SCAN", "program": "dft", "known_error": "In our tests on 74 crystals, 83 quadrupole couplings of various elements lay typically 10% from the measured ones, and within 25% four times in five, though small ones can be far off."}, "notes": ["The gradients are for atoms at rest. Vzz is the tensor's principal value of largest size. A coupling is the size of eQVzz/h, for the isotope's tabulated quadrupole moment Q (Stone, IAEA, INDC(NDS)-0833, 2021, and for Bi arXiv:2503.19488). A site's number counts its element's sites in the structure's order. The gradients are calculated with harder PAW data than usual, which can change the gradients at elements other than Bi by about a tenth.", "Spin–orbit coupling is left out, which can move the gradients at and beside Bi and In. In our tests it moved some heavy elements' by next to nothing, and Bi's in Bi₂Se₃ by over half."], "caution": "Some of these results are doubtful; see the notes after them.", "structure": {"cell": {"a": 7.667, "b": 7.771, "c": 10.941}, "sites": [["Bi", "4c", 0.25, 0.25, 0.25], ["Zn", "4e", 0, 0.25, 0.6277], ["In", "4a", 0, 0, 0], ["S", "8h", 0, 0.0084, 0.7586], ["S", "8i", 0.2382, 0.25, 0.9949]], "relaxed_in": "r²SCAN", "starting_structure": "a calculated one from the Alexandria database"}, "values": {"sites": {"Bi": {"Vzz_1e21_V_per_m2": -3.48, "asymmetry": 0.07, "Vzz_axis": "at 51° to its shortest bond (to S)", "isotope": "209Bi", "quadrupole_coupling_size_MHz": 35.5, "highest_NQR_line_MHz": 5.92}, "Zn": {"Vzz_1e21_V_per_m2": 0.27, "asymmetry": 0.86, "isotope": "67Zn", "quadrupole_coupling_size_MHz": 0.801, "highest_NQR_line_MHz": 0.217}, "In": {"Vzz_1e21_V_per_m2": -1.97, "asymmetry": 0.25, "isotope": "115In", "quadrupole_coupling_size_MHz": 36.8, "highest_NQR_line_MHz": 6.11}, "S1": {"Vzz_1e21_V_per_m2": 5.47, "asymmetry": 0.62, "isotope": "33S", "quadrupole_coupling_size_MHz": 9.18, "highest_NQR_line_MHz": 4.87}, "S2": {"Vzz_1e21_V_per_m2": 4.71, "asymmetry": 0.71, "isotope": "33S", "quadrupole_coupling_size_MHz": 7.9, "highest_NQR_line_MHz": 4.27}}}, "ground_state": {"method": "r²SCAN", "program": "dft", "energy_above_hull_meV_per_atom": 71, "magnetic_order": "none"}, "notes_on_the_results": {"notes": ["Among the atoms of Bi, Vzz lies along 2 different directions.", "By Löwdin's projections, Bi's p orbital along the axis of Vzz holds 0.71 electrons, and the two across it 0.71 each on average. These counts move charge from anions to cations, so they compare only between sites with like neighbours, and to about 0.03 electron. In our tests an imbalance of under 0.2 electron followed the gradient poorly.", "Where the asymmetry is near 1, Vzz's sign and axis say little.", "The remaining notes are on the crystal's structure and ground state.", "Spin–orbit coupling narrows the gap in r²SCAN little, if at all. In our tests on such compounds of Pb, Bi or Po, that gap was typically 20 to 30% narrower than HSE06's, which may itself be too wide."]}, "run_times": {"this_property": ["r²SCAN single point with electric field gradients (14 atoms, 5×5×5 k-mesh, 800 eV cutoff): 38 s on 4 vCPUs (AMD EPYC).", "r²SCAN single point (14 atoms, 5×5×5 k-mesh): 23 s on 4 vCPUs (AMD EPYC).", "Together these used 4.1 vCPU-minutes."]}}